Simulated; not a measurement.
{"formula": "SrCu2(BO3)2", "space_group": "I-42m", "property": "band gap", "method": {"name": "HSE06, without phonons or spin–orbit coupling", "program": "dft", "known_error": "In our tests on nine magnetic oxides of copper, HSE06's gap was always wider than the measured one, by 1.4 eV on average."}, "notes": ["HSE06's band edges were sought on its k-mesh, at points where the ground state's bands lie at or near their edges, and where its own levels pointed to a narrower gap. So a place that symmetry doesn't fix is usually taken from those bands, and is only rough.", "Excitations within a partly filled d shell can absorb light far below this gap.", "Coordinates of k are in the reciprocal axes of the conventional cell.", "The remaining notes are on the crystal's structure and ground state.", "A non-collinear magnetic order, of which none was calculated, may be lower.", "r²SCAN can choose the wrong magnetic order, or give one to a crystal that really has none."], "values": {"band_gap_eV": 3.84, "gap_type": "indirect", "valence_top_at": "near k = (0.41, 0, 0.08)", "conduction_bottom_at": "zone-boundary point k = (1, 0, 0)", "least_direct_gap_eV": 3.98, "least_direct_gap_at": "zone-boundary point k = (1, 0, 0)", "sizes_of_the_largest_moments_within_atomic_spheres_μB": {"Cu": 0.73}}, "structure": {"cell": {"a": 8.994, "c": 6.689}, "sites": [["Sr", "4c", 0, 0.5, 0], ["Cu", "8i", 0.1149, 0.1149, 0.2203], ["B", "8i", 0.2042, 0.2042, 0.759], ["O", "8i", 0.0984, 0.0984, 0.7911], ["O", "16j", 0.1462, 0.3281, 0.244]], "relaxed_in": "r²SCAN", "starting_structure": "a measured one from the Crystallography Open Database"}, "ground_state": {"method": "r²SCAN", "program": "dft", "energy_above_hull_meV_per_atom": 35, "band_gap_eV": 1.48, "magnetic_order": "antiferromagnetic"}, "run_times": {"this_property": ["HSE06 single point with band energies (22 atoms, 3×3×3 k-mesh, bands at 7 k-points, spin-polarised): 4.0 min on 16 vCPUs (AMD EPYC)."]}}